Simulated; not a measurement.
{"formula": "TbN", "space_group": "Fm-3m", "property": "the elastic constants, and the bulk, shear and Young's moduli", "method": {"name": "small strains, starting from the crystal as relaxed in PBEsol", "program": "our DFT code", "run_in": "PBEsol", "as_run": ["Our DFT code strained the relaxed crystal, in PBEsol."], "in_general": "The cell is strained slightly along each independent direction, its atoms are relaxed, and the elastic constants are read from the stresses, in the ground state's own method and magnetic order. The moduli are Hill's means for a dense polycrystal at 0 K. They say how a perfect crystal gives at first, and nothing of when it yields or breaks. Our DFT code, VASP or ABINIT gives the forces and stresses, and our own scripts fit the constants to them. Outside our DFT code they also relax the atoms, and they correct VASP's stress for its cutoff.", "caveats": ["Our PAW files hold the 4f electrons of Tb in the core, as those of a trivalent ion, so its 4f moments and levels are left out unless a method treats that shell by name."]}, "notes": ["Our DFT code strained the relaxed crystal, in PBEsol."], "structure": {"cell": {"a": 4.89}, "sites": [["Tb", "4a", 0, 0, 0], ["N", "4b", 0.5, 0.5, 0.5]], "relaxed_in": "PBEsol", "starting_structure": "a measured one from the Crystallography Open Database"}, "values": {"bulk_modulus_in_GPa": 173, "shear_modulus_in_GPa": 129, "Young's_modulus_in_GPa": 309}, "notes_on_the_results": {"notes": ["Elastic constants in GPa (atoms relaxed under strains of about 2%): C₁₁ = 364, C₁₂ = 77.0, C₄₄ = 120.", "A polycrystal, by Hill's mean: bulk modulus 173 GPa, shear modulus 129 GPa, Young's modulus 309 GPa, Poisson's ratio 0.20."]}, "run_times": {"this_calculation": ["Our DFT code, PBEsol relaxation in a fixed cell for the elastic constants, 2 runs (2 atoms, 24×24×24 k-mesh, 1 step): 4 to 7 s each on 16 vCPUs."]}}